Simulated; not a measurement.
{"series": "Responses to fields and strains: HfO2 with n Al on cation sites and n H on anion sites, in a cell of 32 formula units, stress-free", "what_changes": "the number n", "about": "These values are gathered from the members' own records, and the series may have further members that aren't given here. A pair of members is compared in the methods that have both. The methods disagree on it if two put it in opposite orders, each by more than any stated margin, and it's otherwise too close to tell if one is within that margin. Signs are counted likewise. A percentage is null where the mean size is within the margin. Agreement between methods doesn't show that they're right.", "quantities": [{"quantity": "the polar phase's mean static permittivity", "methods_and_checks": ["DFT, for one domain at 0 K, from structures that the learned potential PET-MAD proposed. Each functional has its own relaxations. Against measurements, the static permittivity of stress-free cells in r²SCAN+rVV10 had errors of −31 to +145% (8 values) in HfO2 and its alloys and −11 to +27% (6 values) in ZrO2 and its alloys."], "members": [{"member": "n = 0 (Hf32O64)", "r²SCAN+rVV10": 20.9, "r²SCAN": 21.6, "PBEsol": 22.3, "LDA": 21.1, "HSE06": 20.8}, {"member": "n = 1 (Hf31AlO63H)", "r²SCAN+rVV10": 21.0, "r²SCAN": 21.7, "PBEsol": 22.3, "LDA": 21.1, "HSE06": 20.9}, {"member": "n = 2 (Hf30Al2O62H2)", "r²SCAN+rVV10": 21.1, "r²SCAN": 21.7, "PBEsol": 22.5, "LDA": 21.4, "HSE06": 21.0}], "agreement": {"margin": 0.2, "all methods": {"on_each_member's_sign": {"agree": 3, "disagree": 0}, "on_each_pair's_order": {"agree": 0, "disagree": 0, "too_close_to_tell": 3}}, "r²SCAN against r²SCAN+rVV10": {"on_each_member's_sign": {"agree": 3, "disagree": 0}, "on_each_pair's_order": {"agree": 0, "disagree": 0, "too_close_to_tell": 3}, "mean_difference": 0.667, "mean_absolute_difference_as_percent_of_the_mean_size": 3.2, "mean_absolute_difference_in_changes_between_members_as_percent_of_their_mean_size": null}, "PBEsol against r²SCAN+rVV10": {"on_each_member's_sign": {"agree": 3, "disagree": 0}, "on_each_pair's_order": {"agree": 0, "disagree": 0, "too_close_to_tell": 3}, "mean_difference": 1.37, "mean_absolute_difference_as_percent_of_the_mean_size": 6.5, "mean_absolute_difference_in_changes_between_members_as_percent_of_their_mean_size": null}, "LDA against r²SCAN+rVV10": {"on_each_member's_sign": {"agree": 3, "disagree": 0}, "on_each_pair's_order": {"agree": 0, "disagree": 0, "too_close_to_tell": 3}, "mean_difference": 0.2, "mean_absolute_difference_as_percent_of_the_mean_size": 1.0, "mean_absolute_difference_in_changes_between_members_as_percent_of_their_mean_size": null}, "HSE06 against r²SCAN+rVV10": {"on_each_member's_sign": {"agree": 3, "disagree": 0}, "on_each_pair's_order": {"agree": 0, "disagree": 0, "too_close_to_tell": 3}, "mean_difference": -0.1, "mean_absolute_difference_as_percent_of_the_mean_size": 0.5, "mean_absolute_difference_in_changes_between_members_as_percent_of_their_mean_size": null}}}, {"quantity": "the polar phase's e33, in C/m²", "methods_and_checks": ["DFT, for one domain at 0 K, from structures that the learned potential PET-MAD proposed. Each functional has its own relaxations. Signs are for an axis along the polarisation, as counted from the fluorite structure. This quantity wasn't checked against measurements in HfO2 or ZrO2."], "members": [{"member": "n = 0 (Hf32O64)", "r²SCAN+rVV10": -1.4, "r²SCAN": -1.27, "PBEsol": -1.34, "LDA": -1.47, "HSE06": -1.3}, {"member": "n = 1 (Hf31AlO63H)", "r²SCAN+rVV10": -1.54, "r²SCAN": -1.44, "PBEsol": -1.48, "LDA": -1.59, "HSE06": -1.46}, {"member": "n = 2 (Hf30Al2O62H2)", "r²SCAN+rVV10": -1.69, "r²SCAN": -1.56, "PBEsol": -1.65, "LDA": -1.8, "HSE06": -1.58}], "agreement": {"margin": 0.015, "all methods": {"on_each_member's_sign": {"agree": 3, "disagree": 0}, "on_each_pair's_order": {"agree": 3, "disagree": 0}}, "r²SCAN against r²SCAN+rVV10": {"on_each_member's_sign": {"agree": 3, "disagree": 0}, "on_each_pair's_order": {"agree": 3, "disagree": 0}, "mean_difference": 0.12, "mean_absolute_difference_as_percent_of_the_mean_size": 7.8, "mean_absolute_difference_in_changes_between_members_as_percent_of_their_mean_size": 10.3}, "PBEsol against r²SCAN+rVV10": {"on_each_member's_sign": {"agree": 3, "disagree": 0}, "on_each_pair's_order": {"agree": 3, "disagree": 0}, "mean_difference": 0.0533, "mean_absolute_difference_as_percent_of_the_mean_size": 3.5, "mean_absolute_difference_in_changes_between_members_as_percent_of_their_mean_size": 6.9}, "LDA against r²SCAN+rVV10": {"on_each_member's_sign": {"agree": 3, "disagree": 0}, "on_each_pair's_order": {"agree": 3, "disagree": 0}, "mean_difference": -0.0767, "mean_absolute_difference_as_percent_of_the_mean_size": 5.0, "mean_absolute_difference_in_changes_between_members_as_percent_of_their_mean_size": 20.7}, "HSE06 against r²SCAN+rVV10": {"on_each_member's_sign": {"agree": 3, "disagree": 0}, "on_each_pair's_order": {"agree": 3, "disagree": 0}, "mean_difference": 0.0967, "mean_absolute_difference_as_percent_of_the_mean_size": 6.3, "mean_absolute_difference_in_changes_between_members_as_percent_of_their_mean_size": 10.3}}}, {"quantity": "the polar phase's d33 with its plane clamped, in pm/V", "methods_and_checks": ["DFT, for one domain at 0 K, from structures that the learned potential PET-MAD proposed. Each functional has its own relaxations. Signs are for an axis along the polarisation, as counted from the fluorite structure. This quantity wasn't checked against measurements in HfO2 or ZrO2."], "members": [{"member": "n = 0 (Hf32O64)", "r²SCAN+rVV10": -3.42, "r²SCAN": -3.1, "PBEsol": -3.42, "LDA": -3.64, "HSE06": -3.11}, {"member": "n = 1 (Hf31AlO63H)", "r²SCAN+rVV10": -3.87, "r²SCAN": -3.6, "PBEsol": -3.91, "LDA": -4.07, "HSE06": -3.62}, {"member": "n = 2 (Hf30Al2O62H2)", "r²SCAN+rVV10": -4.39, "r²SCAN": -4.04, "PBEsol": -4.52, "LDA": -4.79, "HSE06": -4.04}], "agreement": {"margin": 0.05, "all methods": {"on_each_member's_sign": {"agree": 3, "disagree": 0}, "on_each_pair's_order": {"agree": 3, "disagree": 0}}, "r²SCAN against r²SCAN+rVV10": {"on_each_member's_sign": {"agree": 3, "disagree": 0}, "on_each_pair's_order": {"agree": 3, "disagree": 0}, "mean_difference": 0.313, "mean_absolute_difference_as_percent_of_the_mean_size": 8.0, "mean_absolute_difference_in_changes_between_members_as_percent_of_their_mean_size": 8.2}, "PBEsol against r²SCAN+rVV10": {"on_each_member's_sign": {"agree": 3, "disagree": 0}, "on_each_pair's_order": {"agree": 3, "disagree": 0}, "mean_difference": -0.0567, "mean_absolute_difference_as_percent_of_the_mean_size": 1.5, "mean_absolute_difference_in_changes_between_members_as_percent_of_their_mean_size": 13.4}, "LDA against r²SCAN+rVV10": {"on_each_member's_sign": {"agree": 3, "disagree": 0}, "on_each_pair's_order": {"agree": 3, "disagree": 0}, "mean_difference": -0.273, "mean_absolute_difference_as_percent_of_the_mean_size": 7.0, "mean_absolute_difference_in_changes_between_members_as_percent_of_their_mean_size": 20.6}, "HSE06 against r²SCAN+rVV10": {"on_each_member's_sign": {"agree": 3, "disagree": 0}, "on_each_pair's_order": {"agree": 3, "disagree": 0}, "mean_difference": 0.303, "mean_absolute_difference_as_percent_of_the_mean_size": 7.8, "mean_absolute_difference_in_changes_between_members_as_percent_of_their_mean_size": 10.3}}}, {"quantity": "the tetragonal phase's mean static permittivity", "methods_and_checks": ["DFT, for one domain at 0 K, from structures that the learned potential PET-MAD proposed. Each functional has its own relaxations. Against measurements, the static permittivity of stress-free cells in r²SCAN+rVV10 had errors of −31 to +145% (8 values) in HfO2 and its alloys and −11 to +27% (6 values) in ZrO2 and its alloys."], "members": [{"member": "n = 0 (Hf32O64)", "r²SCAN+rVV10": 79.6, "r²SCAN": 122.1, "PBEsol": 85.4, "LDA": 56.2, "HSE06": 81.3}, {"member": "n = 1 (Hf31AlO63H)", "note": "In every method the tetragonal cell has distorted with the cell's own period, and only 39 to 45% of the Hf and Zr that could have eight bonds keep them. That can halve its permittivity.", "r²SCAN+rVV10": 28.3, "r²SCAN": 28.4, "PBEsol": 29.4, "LDA": 28.3, "HSE06": 26.8}, {"member": "n = 2 (Hf30Al2O62H2)", "note": "In every method the tetragonal cell has distorted with the cell's own period, and only 47 to 77% of the Hf and Zr that could have eight bonds keep them. That can halve its permittivity. In r²SCAN+rVV10 the tetragonal cell would deform if it were wholly free, so its permittivity is only that of a held cell. The other methods weren't tested for that.", "PBEsol": 59.1, "LDA": 33.6, "HSE06": 31.1}]}, {"quantity": "the monoclinic phase's mean static permittivity", "methods_and_checks": ["DFT, for one domain at 0 K, from structures that the learned potential PET-MAD proposed. Each functional has its own relaxations. Against measurements, the static permittivity of stress-free cells in r²SCAN+rVV10 had errors of −31 to +145% (8 values) in HfO2 and its alloys and −11 to +27% (6 values) in ZrO2 and its alloys."], "members": [{"member": "n = 0 (Hf32O64)", "r²SCAN+rVV10": 17.3, "r²SCAN": 17.6, "PBEsol": 18.2, "LDA": 17.5, "HSE06": 17.0}, {"member": "n = 1 (Hf31AlO63H)", "r²SCAN+rVV10": 16.9, "r²SCAN": 17.3, "PBEsol": 17.9, "LDA": 17.2, "HSE06": 16.6}, {"member": "n = 2 (Hf30Al2O62H2)", "r²SCAN+rVV10": 16.9, "r²SCAN": 17.3, "PBEsol": 17.9, "LDA": 17.1, "HSE06": 16.7}], "agreement": {"margin": 0.2, "all methods": {"on_each_member's_sign": {"agree": 3, "disagree": 0}, "on_each_pair's_order": {"agree": 2, "disagree": 0, "too_close_to_tell": 1}}, "r²SCAN against r²SCAN+rVV10": {"on_each_member's_sign": {"agree": 3, "disagree": 0}, "on_each_pair's_order": {"agree": 2, "disagree": 0, "too_close_to_tell": 1}, "mean_difference": 0.367, "mean_absolute_difference_as_percent_of_the_mean_size": 2.2, "mean_absolute_difference_in_changes_between_members_as_percent_of_their_mean_size": 25.0}, "PBEsol against r²SCAN+rVV10": {"on_each_member's_sign": {"agree": 3, "disagree": 0}, "on_each_pair's_order": {"agree": 2, "disagree": 0, "too_close_to_tell": 1}, "mean_difference": 0.967, "mean_absolute_difference_as_percent_of_the_mean_size": 5.7, "mean_absolute_difference_in_changes_between_members_as_percent_of_their_mean_size": 25.0}, "LDA against r²SCAN+rVV10": {"on_each_member's_sign": {"agree": 3, "disagree": 0}, "on_each_pair's_order": {"agree": 2, "disagree": 0, "too_close_to_tell": 1}, "mean_difference": 0.233, "mean_absolute_difference_as_percent_of_the_mean_size": 1.4, "mean_absolute_difference_in_changes_between_members_as_percent_of_their_mean_size": 25.0}, "HSE06 against r²SCAN+rVV10": {"on_each_member's_sign": {"agree": 3, "disagree": 0}, "on_each_pair's_order": {"agree": 2, "disagree": 0, "too_close_to_tell": 1}, "mean_difference": -0.267, "mean_absolute_difference_as_percent_of_the_mean_size": 1.6, "mean_absolute_difference_in_changes_between_members_as_percent_of_their_mean_size": 25.0}}}]}